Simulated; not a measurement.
{"molecule": "MnCp(OH)", "what": "The cross section and rate for the ionisation of (cyclopentadienyl)(hydroxo)manganese by electrons, with its polarisability, in the gas", "formula": "C5H6MnO", "ligands": {"Cp": "cyclopentadienyl", "OH": "hydroxo"}, "about": "Each species is calculated as one molecule in vacuum, in its lowest form found. Molecules are chosen to fill series, and some have never been made.", "series": ["The ions of MCp(OH), in the gas", "The ions of Mn(OH)X, in the gas", "The ions of MnCpX, in the gas", "The ions of MnCp₂₋ₙ(OH)ₙ, in the gas"], "method": {"structure": "The lowest form found of the neutral, a sextet, from starts that the learned potential OrbMol-v2 proposed. It was relaxed in ωB97X-D3(BJ), in PySCF.", "cross_section": "The binary-encounter-Bethe (BEB) model of Kim and Rudd (Phys. Rev. A 50, 3954), a formula with no fitted constant, on the binding and kinetic energies of Hartree–Fock orbitals from PySCF 2.15.1. Those are in def2-TZVP. The level with the largest share (91%) of the orbital that ωB97X-D3(BJ)'s ion lacks is moved to ωB97M-V's vertical ionisation energy, as is any that lies above that, and the others keep Hartree–Fock's energies, which are often too deep. The rates depend strongly on those levels, so they're rougher than the peak. It's the total over all the ions that a collision gives, but leaves out excitation followed by autoionisation. Orbitals of like energies are listed together. Atoms beyond Ne have that basis uncontracted, and SBKJC core potentials, after Huo and Kim (Chem. Phys. Lett. 319, 576). Ionisation from those cores is left out.", "on_G₀W₀'s_levels": "The same sum, on ωB97X-D3(BJ)'s orbitals in that basis, with their binding energies from PySCF's G₀W₀ (density-fitted, by analytic continuation), and with no level moved. Each estimates a band of the photoelectron spectrum, without spin–orbit coupling, though beyond about 20 eV a real band often breaks up into satellites. Levels that DFT puts deeper than 40 eV only keep DFT's energies, and are marked so. A level's make-up is Löwdin's, in the free atoms' orbitals. Each spin has levels of its own, which only roughly stand for the ion's multiplets.", "dipole_and_polarisability": "ωB97M-V without its VV10 term, in PySCF, with all electrons in x2c-TZVPPall and diffuse functions. The polarisability is the electronic part alone, from the dipole in small static fields."}, "checks_against_measurements": ["On 1 measured peak cross section of a transition metal's compound, BEB on Hartree–Fock's levels is off by 0.30 Å² (2.0%), but that is too few to judge. BEB on G₀W₀'s levels is off by 9.7%.", "The rates, and the cross sections away from the peak, aren't checked.", "On 23 measured first photoelectron bands of transition metals' compounds (mostly closed shells), G₀W₀ is off by a mean of 0.25 eV (2.6%) and at most 0.7 eV, which passes the limit of 5% that was set beforehand. Their deeper levels aren't checked.", "On 16 measured polarisabilities (of hydrides, halides, three metallocenes and OsO4), ωB97M-V is off by a mean of 0.31 Å³ (3.6%), which passes the limit of 6% that was set beforehand, as do its trends. It had no case like this one, so this counts as unchecked."], "doubts": ["Some of these results are doubtful; see the notes after them."], "vertical_ionisation_energy_eV": {"ωB97M-V": 8.01, "PBE0-D3(BJ)": 7.84, "r²SCAN-D4": 7.55, "B2GP-PLYP-D3(BJ)": 8.17, "CCSD(T)": 8.1}, "Hartree–Fock_orbitals_[binding_eV,kinetic_eV,electrons]": [[8.5, 40.3, 2, "moved to the ionisation energy"], [9.1, 29.4, 2], [11.6, 67.2, 2], [11.8, 55.9, 1], [12.3, 58.4, 1], [14.3, 108.4, 1], [14.4, 37.4, 4], [14.8, 26.6, 1], [14.8, 35.4, 1], [15.0, 42.0, 2], [15.1, 34.2, 2], [16.4, 51.5, 1], [16.4, 168.4, 2], [16.9, 137.3, 1], [17.2, 151.5, 1], [17.8, 102.2, 1], [19.3, 25.9, 1], [19.5, 31.7, 1], [20.3, 36.1, 4], [26.3, 41.3, 4], [32.0, 38.1, 2], [33.5, 73.1, 2], [60.0, 91.7, 3], [74.3, 94.6, 3], [98.9, 50.2, 1], [110.9, 51.1, 1], [305.8, 435.9, 10], [557.3, 794.5, 2]], "BEB_cross_section_Å²": {"10 eV": 0.548, "12 eV": 1.31, "15 eV": 2.64, "20 eV": 5.63, "30 eV": 10.3, "50 eV": 14.4, "70 eV": 15.4, "100 eV": 15.3, "200 eV": 12.6, "500 eV": 7.66, "1000 eV": 4.73}, "its_peak": {"eV": 80, "Å²": 15.5}, "BEB_rate_coefficient_for_Maxwellian_electrons_m³_per_s": {"kT = 2 eV": {"value": 6.8e-16, "with_the_methods'_highest_and_lowest_ionisation_energies": [6.4e-16, 8.2e-16]}, "kT = 3 eV": {"value": 4.2e-15, "with_the_methods'_highest_and_lowest_ionisation_energies": [4e-15, 4.7e-15]}, "kT = 5 eV": {"value": 2.3e-14, "with_the_methods'_highest_and_lowest_ionisation_energies": [2.2e-14, 2.4e-14]}, "kT = 10 eV": {"value": 1.1e-13, "with_the_methods'_highest_and_lowest_ionisation_energies": [1.1e-13, 1.1e-13]}}, "on_G₀W₀'s_levels": {"G₀W₀_levels_[binding_eV,kinetic_eV,electrons,make-up]": [[8.1, 76.0, 1, "68% C 2p"], [8.2, 67.1, 1, "77% C 2p"], [9.1, 33.9, 2, "90% C 2p"], [9.9, 90.8, 1, "50% O 2p, 31% Mn 3d"], [10.4, 59.6, 2, "79% O 2p"], [10.9, 61.0, 1, "90% O 2p"], [11.3, 118.9, 1, "52% Mn 3d, 25% O 2p"], [12.0, 166.9, 2, "96% Mn 3d"], [12.4, 118.9, 2, "62% Mn 3d"], [13.3, 38.3, 4, "77% C 2p"], [13.5, 30.5, 1, "80% C 2p"], [13.8, 35.5, 3, "72% C 2p"], [14.0, 41.8, 1, "65% C 2p, 24% H 1s"], [14.0, 49.8, 1, "59% C 2p, 24% H 1s"], [15.2, 51.2, 1, "62% O 2p"], [15.7, 63.6, 1, "56% O 2p"], [17.6, 27.0, 2, "56% C 2p, 30% H 1s"], [18.1, 36.6, 4, "48% C 2p, 25% C 2s"], [22.6, 42.0, 4, "55% C 2s, 30% C 2p"], [27.0, 39.3, 2, "63% C 2s, 24% C 2p"], [29.0, 73.4, 2, "74% O 2s"], [55.1, 91.8, 3, "99% Mn 3p", "DFT's"], [61.4, 94.0, 3, "100% Mn 3p", "DFT's"], [87.9, 50.1, 1, "98% Mn 3s", "DFT's"], [93.9, 50.9, 1, "99% Mn 3s", "DFT's"], [279.8, 435.5, 10, "99% C 1s", "DFT's"], [521.4, 793.9, 2, "100% O 1s", "DFT's"]], "BEB_cross_section_Å²": {"10 eV": 0.382, "12 eV": 1.2, "15 eV": 3.01, "20 eV": 6.56, "30 eV": 11.8, "50 eV": 16.4, "70 eV": 17.5, "100 eV": 17.4, "200 eV": 14.3, "500 eV": 8.73, "1000 eV": 5.39}, "its_peak": {"eV": 80, "Å²": 17.6}, "BEB_rate_coefficient_for_Maxwellian_electrons_m³_per_s": {"kT = 2 eV": 6.3e-16, "kT = 3 eV": 4.3e-15, "kT = 5 eV": 2.5e-14, "kT = 10 eV": 1.2e-13}, "agreement": "Its first level, at 8.07 eV, is 1% above ωB97M-V's vertical ionisation energy. Its peak is 13% above that on Hartree–Fock's levels, and its rate at kT = 3 eV is 3% above theirs."}, "in_ωB97M-V": {"dipole_moment_D": 1.64, "mean_polarisability_Å³": 12.5}, "atoms_in_ωB97X-D3(BJ)_Å": "Mn 0.000 0.000 0.000; C 1.941 -1.249 0.485; C 1.561 -0.557 1.671; C 0.296 -1.061 2.088; C -0.107 -2.061 1.158; C 0.910 -2.178 0.169; H 2.869 -1.108 -0.070; H 2.149 0.204 2.186; H -0.259 -0.748 2.974; H -1.026 -2.647 1.205; H 0.906 -2.869 -0.675; O -0.972 1.160 -1.059; H -0.770 2.074 -1.267", "notes_on_the_results": {"doubts": ["In ωB97M-V, MnCp(OH)⁺ at the neutral's structure is a mixture of spins (⟨S²⟩ is 6.50, against 6.00 for a pure quintet), and no energy is corrected for that."]}, "run_times": ["ωB97X-D3(BJ) relaxations of a neutral species, with its vibrations, and its single points in four functionals and with spin–orbit coupling, and its ions at that structure, its Hartree–Fock orbitals and its dipole in small fields, in PySCF (13 atoms): 827 s on 8 vCPUs (AMD EPYC).", "ωB97X-D3(BJ) single points of a neutral and its cation, with the neutral's Hartree–Fock orbitals and G0W0 levels, in PySCF (13 atoms): 182 s on 4 vCPUs (Intel Xeon)."]}